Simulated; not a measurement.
{"material": "amorphous SiO₂/largely crystalline HfO₂ with an oxide layer of 50% Pm and 50% Zr, at 3.6×10¹⁴ cations/cm²", "family": "thinner and thicker dipole layers between amorphous silica and largely crystalline hafnia", "design": {"dopant": "Pm", "codopant": "Zr", "share": 50, "cations": 4}, "added_cations_1e14_per_cm2": {"Pm": 1.81, "Zr": 1.81}, "method": "Learned potentials made this structure. NEP89 quenched the two films, and PET-MAD relaxed them, and then, with every mass set to 25 u, melted the middle of the stack at 5000 K, held it at 3200 K for 4.5 ps, cooled it to 1400 K in 9 ps and then to 100 K, and relaxed it. r²SCAN in our DFT code at 500 eV (PAW, Γ point, dipole correction) then relaxed it for up to 12 steps, towards 0.12 eV/Å. Atoms tagged 0 stayed where the potentials put them, and those tagged 2 moved as one body. The undoped stacks' and crystalline oxides' values were calculated beforehand in our DFT code, with the same PAW files. A threshold shift is the vacuum step of a blank, which is the same stack with a layer of HfO₂, less this stack's. The learned potential is poor for open 4f shells, so it melted La in place of Pm, and only the DFT relaxation tells the two apart. There Pm is trivalent, with its 4f electrons held in the core, so their levels are left out of the gap. The blank's layer has as many cations as this one. What HSE06 adds to the blank is taken from a blank with eight. No cell was tested for whether bonds still join the silica to the hafnia.", "check_against_measurements": "At this dose the method failed its check. With La, Al and Y, mean shifts from the blank were 0.165 V off, where predicting no shift gives 0.166, though the three came out in the measured order. From the stack with no layer, which wasn't the check's zero, they were 0.05 V off. The measured values were interpolated or scaled from other doses, and the other elements and quantities are unchecked at this one. No measured shift was compared for Pm. No measured shift was compared for Zr.", "limits": "There is no silicon channel, gate metal or fixed charge, and the layer was put at the interface by hand. The potentials have no explicit long-range electrostatics. PET-MAD's energies favour large dipoles more than r²SCAN's do, so it probably exaggerates differences between layers. The slab's free faces can set its gap. The melt's height is fixed by an assumed volume for each oxide, which the added thickness mostly repeats.", "note": "This is one small glass. Its step scatters from glass to glass by 0.6 to 1.2 V, depending on the layer, so only the mean of many is a prediction. A state's shares are as our DFT code divides it among the atoms, and another division would give other shares.", "caution": "Some of these results are doubtful; see the notes after them.", "zero_of_the_shifts": "The blank only adds HfO₂ to HfO₂, which should shift nothing, yet its vacuum step lies 0.21 ± 0.05 V from that of the stack with no layer, for an unknown cause. So the zero of these shifts is unsure by about that much, and those from the blank were mostly more negative than the measured ones.", "threshold_shift_of_all_cells_V": {"mean": -0.258, "standard_error": 0.069, "cells": 127, "mean_from_the_stack_with_no_layer": -0.045}, "r2SCAN": {"vacuum_step_hafnia_less_silica_eV": -1.462, "slab_gap_eV": 4.095, "highest_filled_state_shares": {"Si": 0.02, "O": 0.95, "Hf": 0.0, "Pm": 0.02, "Zr": 0.0}, "lowest_empty_state_shares": {"Si": 0.0, "O": 0.4, "Hf": 0.6, "Pm": 0.0, "Zr": 0.0}, "threshold_shift_V": 0.105, "largest_force_left_eV_per_angstrom": 0.078, "dopants": {"Pm": {"effective_coordination_number": 3.93, "oxygen_bond_angstrom": 2.304, "share_of_its_oxygens_on_Si": 0.62, "share_of_its_oxygens_on_Hf": 0.5}, "Zr": {"effective_coordination_number": 5.78, "oxygen_bond_angstrom": 2.115, "share_of_its_oxygens_on_Si": 0.67, "share_of_its_oxygens_on_Hf": 0.5}}, "Si_O_Si_bridges": 37, "oxygens_on_one_Si": 23, "O_O_bonds": 0}, "structure_from_the_learned_potentials": {"cell_angstrom": [10.5, 10.5, 28.0], "elements": "Si Si O O O O Si Si O Si Si Si O O Si O O O O O Si Si Si O Si Si O O Si Si O Si O O O O O Si Si O O O O O O O O O O O Si O Si O O O Si O O O Si O O O O O O O O Si Si O O O O O O O O Hf Hf O Hf Hf O O Hf O O Hf Hf O O O Hf O O O O O O O Hf O O Hf Hf Hf Hf O O Hf Hf O O O Hf Hf O O O O O O Hf O O Hf Hf O O O O Hf O O Hf O O O Hf O Hf O O Pm O Zr Zr O O O Pm O O", "tags": "01010001011101111101010101100000111011110001101110110101101000011001101012222211222222211221121212121111111222211221222111212212121221111122111111111111111", "positions_angstrom": [[0.085, 1.847, 6.314], [0.292, 9.051, 9.842], [5.733, 1.923, 8.976], [0.844, 10.357, 10.603], [9.48, 2.924, 5.683], [9.494, 8.159, 6.254], [8.336, 3.964, 6.31], [1.888, 6.232, 15.046], [6.788, 7.422, 6.024], [3.364, 4.211, 11.196], [6.858, 1.139, 9.838], [7.031, 9.25, 15.912], [6.843, 3.628, 5.735], [5.38, 9.658, 12.019], [5.779, 8.983, 10.602], [2.209, 3.376, 11.932], [6.917, 7.812, 10.8], [10.21, 9.472, 12.876], [8.656, 5.58, 6.205], [5.952, 9.423, 14.753], [0.212, 9.227, 6.605], [9.967, 5.087, 10.531], [4.4, 2.756, 8.581], [0.193, 1.552, 14.813], [8.275, 7.118, 6.686], [8.21, 7.524, 9.889], [9.462, 3.471, 16.292], [4.267, 8.167, 5.242], [3.259, 9.254, 5.993], [3.869, 7.798, 8.361], [1.657, 8.867, 5.881], [5.261, 3.991, 5.996], [6.742, 5.272, 13.607], [8.737, 6.114, 10.498], [1.72, 5.909, 16.696], [4.216, 2.88, 5.371], [6.51, 10.062, 9.615], [7.358, 6.612, 17.47], [9.473, 1.549, 13.721], [3.657, 3.429, 9.822], [1.594, 2.156, 5.765], [10.28, 0.24, 6.118], [2.362, 7.375, 8.789], [4.636, 8.178, 9.744], [8.545, 8.764, 15.506], [8.092, 7.309, 8.306], [8.35, 1.503, 9.287], [0.966, 7.8, 10.73], [4.699, 4.276, 12.098], [3.715, 9.208, 7.563], [5.57, 4.175, 13.445], [6.596, 3.319, 16.423], [5.203, 6.975, 5.922], [6.43, 2.825, 13.71], [8.313, 3.641, 7.89], [9.692, 3.556, 10.126], [0.776, 10.49, 12.243], [0.012, 2.103, 7.915], [9.22, 8.762, 10.121], [4.516, 6.73, 7.361], [3.172, 1.799, 6.042], [5.078, 5.465, 5.296], [3.427, 1.845, 7.653], [2.872, 5.753, 10.901], [0.652, 5.531, 9.521], [3.462, 0.288, 5.485], [4.916, 3.97, 7.608], [6.68, 6.015, 16.056], [6.712, 1.469, 11.403], [9.313, 2.744, 8.784], [1.778, 6.576, 10.039], [0.502, 9.185, 8.223], [5.523, 9.923, 18.872], [4.305, 4.217, 20.945], [1.828, 2.462, 22.702], [4.637, 5.966, 22.756], [9.887, 2.459, 22.757], [1.828, 5.964, 22.703], [3.539, 0.484, 16.68], [4.682, 5.883, 16.17], [3.194, 9.463, 21.229], [7.077, 9.465, 22.701], [5.782, 7.712, 22.331], [0.53, 4.209, 22.332], [4.304, 0.714, 20.946], [1.777, 7.714, 20.744], [0.53, 7.71, 22.331], [8.866, 7.228, 17.629], [5.411, 1.884, 18.075], [0.533, 0.71, 22.332], [8.445, 9.462, 21.229], [0.548, 3.707, 18.144], [4.431, 4.352, 17.482], [9.557, 0.711, 20.944], [4.465, 2.461, 16.058], [7.027, 7.71, 20.744], [6.575, 8.2, 17.179], [1.828, 9.462, 22.702], [0.834, 8.666, 17.329], [7.079, 5.965, 22.704], [1.497, 4.787, 14.402], [3.167, 9.178, 19.121], [6.486, 3.842, 18.384], [7.859, 2.486, 19.041], [4.578, 1.232, 14.441], [1.858, 7.45, 18.469], [2.438, 4.188, 18.433], [3.193, 5.966, 21.23], [5.78, 0.713, 22.332], [4.636, 9.463, 22.756], [7.075, 2.462, 22.701], [0.677, 3.638, 13.091], [3.819, 0.597, 18.574], [9.888, 5.96, 22.754], [1.777, 4.213, 20.746], [10.434, 5.166, 12.087], [8.444, 2.46, 21.23], [8.444, 5.961, 21.229], [4.634, 2.466, 22.758], [8.452, 9.634, 19.066], [3.068, 2.418, 19.154], [3.446, 6.682, 14.786], [9.555, 4.209, 20.946], [7.438, 0.108, 16.721], [3.194, 2.465, 21.229], [7.027, 0.712, 20.745], [0.466, 6.168, 18.87], [5.779, 4.214, 22.333], [10.011, 5.333, 17.269], [7.024, 4.214, 20.746], [4.559, 4.219, 14.803], [1.777, 0.715, 20.745], [9.555, 7.712, 20.942], [9.504, 9.307, 17.338], [2.498, 2.908, 16.597], [3.233, 6.007, 19.169], [7.163, 0.656, 18.616], [10.208, 0.668, 17.518], [4.306, 7.715, 20.943], [9.887, 9.46, 22.756], [5.043, 7.974, 18.797], [1.021, 7.467, 14.523], [0.454, 2.229, 16.69], [9.262, 5.756, 15.317], [2.189, 10.421, 13.0], [9.471, 7.512, 13.585], [9.148, 3.174, 13.627], [7.908, 4.223, 15.036], [6.231, 0.762, 13.207], [3.928, 7.541, 17.225], [8.08, 5.045, 17.976], [10.498, 1.5, 12.397], [3.408, 9.589, 14.636], [8.157, 0.671, 13.849], [6.104, 6.22, 18.554]]}, "structure_after_r2SCAN": {"cell_angstrom": [10.5, 10.5, 28.0], "elements": "Si Si O O O O Si Si O Si Si Si O O Si O O O O O Si Si Si O Si Si O O Si Si O Si O O O O O Si Si O O O O O O O O O O O Si O Si O O O Si O O O Si O O O O O O O O Si Si O O O O O O O O Hf Hf O Hf Hf O O Hf O O Hf Hf O O O Hf O O O O O O O Hf O O Hf Hf Hf Hf O O Hf Hf O O O Hf Hf O O O O O O Hf O O Hf Hf O O O O Hf O O Hf O O O Hf O Hf O O Pm O Zr Zr O O O Pm O O", "tags": "01010001011101111101010101100000111011110001101110110101101000011001101012222211222222211221121212121111111222211221222111212212121221111122111111111111111", "positions_angstrom": [[0.085, 1.847, 6.314], [0.296, 9.021, 9.832], [5.733, 1.923, 8.976], [0.919, 10.28, 10.602], [9.48, 2.924, 5.683], [9.494, 8.159, 6.254], [8.336, 3.964, 6.31], [1.915, 6.138, 14.973], [6.788, 7.422, 6.024], [3.33, 4.186, 11.168], [6.867, 1.126, 9.805], [7.0, 9.084, 15.794], [6.843, 3.628, 5.735], [5.372, 9.634, 11.98], [5.788, 8.969, 10.566], [2.174, 3.338, 11.887], [6.925, 7.807, 10.783], [10.209, 9.384, 12.851], [8.656, 5.58, 6.205], [5.89, 9.287, 14.677], [0.212, 9.227, 6.605], [9.975, 5.077, 10.541], [4.4, 2.756, 8.581], [0.205, 1.548, 14.7], [8.275, 7.118, 6.686], [8.225, 7.53, 9.883], [9.436, 3.358, 16.202], [4.267, 8.167, 5.242], [3.259, 9.254, 5.993], [3.869, 7.798, 8.361], [1.657, 8.867, 5.881], [5.261, 3.991, 5.996], [6.736, 5.196, 13.53], [8.769, 6.135, 10.51], [1.748, 5.805, 16.617], [4.216, 2.88, 5.371], [6.51, 10.05, 9.58], [7.332, 6.472, 17.377], [9.464, 1.461, 13.62], [3.62, 3.429, 9.789], [1.594, 2.156, 5.765], [10.28, 0.24, 6.118], [2.362, 7.375, 8.789], [4.638, 8.158, 9.739], [8.499, 8.588, 15.356], [8.092, 7.309, 8.306], [8.357, 1.489, 9.26], [0.925, 7.737, 10.714], [4.678, 4.22, 12.046], [3.715, 9.208, 7.563], [5.562, 4.109, 13.374], [6.589, 3.176, 16.329], [5.203, 6.975, 5.922], [6.408, 2.754, 13.654], [8.313, 3.641, 7.89], [9.669, 3.55, 10.139], [0.799, 10.39, 12.24], [0.012, 2.103, 7.915], [9.216, 8.781, 10.105], [4.516, 6.73, 7.361], [3.172, 1.799, 6.042], [5.078, 5.465, 5.296], [3.427, 1.845, 7.653], [2.861, 5.738, 10.904], [0.663, 5.48, 9.512], [3.462, 0.288, 5.485], [4.916, 3.97, 7.608], [6.671, 5.856, 15.972], [6.735, 1.447, 11.373], [9.313, 2.744, 8.784], [1.775, 6.546, 10.019], [0.502, 9.185, 8.223], [5.48, 9.778, 18.767], [4.23, 4.071, 20.843], [1.754, 2.316, 22.601], [4.562, 5.821, 22.655], [9.812, 2.314, 22.656], [1.754, 5.818, 22.602], [3.48, 0.3, 16.568], [4.676, 5.776, 16.101], [3.12, 9.318, 21.128], [7.002, 9.319, 22.6], [5.708, 7.567, 22.23], [0.456, 4.063, 22.231], [4.23, 0.569, 20.844], [1.702, 7.568, 20.642], [0.455, 7.564, 22.23], [8.829, 7.098, 17.521], [5.366, 1.734, 17.955], [0.458, 0.564, 22.231], [8.37, 9.317, 21.128], [0.545, 3.598, 18.025], [4.424, 4.216, 17.392], [9.482, 0.565, 20.843], [4.452, 2.353, 15.962], [6.953, 7.564, 20.643], [6.54, 8.046, 17.065], [1.754, 9.316, 22.601], [0.765, 8.531, 17.254], [7.004, 5.82, 22.602], [1.533, 4.685, 14.35], [3.119, 9.037, 19.025], [6.468, 3.703, 18.272], [7.81, 2.337, 18.951], [4.582, 1.116, 14.372], [1.818, 7.322, 18.365], [2.436, 4.049, 18.325], [3.119, 5.82, 21.128], [5.705, 0.567, 22.23], [4.562, 9.317, 22.655], [7.0, 2.316, 22.6], [0.659, 3.555, 13.062], [3.774, 0.451, 18.457], [9.813, 5.815, 22.653], [1.702, 4.067, 20.645], [10.429, 5.14, 12.105], [8.369, 2.314, 21.129], [8.37, 5.815, 21.128], [4.56, 2.32, 22.656], [8.414, 9.501, 18.964], [3.025, 2.268, 19.051], [3.468, 6.603, 14.709], [9.48, 4.063, 20.844], [7.412, -0.067, 16.619], [3.12, 2.319, 21.128], [6.952, 0.566, 20.644], [0.417, 6.052, 18.76], [5.705, 4.068, 22.232], [9.99, 5.215, 17.159], [6.95, 4.069, 20.645], [4.552, 4.126, 14.734], [1.702, 0.569, 20.643], [9.481, 7.566, 20.841], [9.444, 9.168, 17.223], [2.491, 2.767, 16.492], [3.193, 5.87, 19.072], [7.113, 0.508, 18.508], [10.147, 0.532, 17.364], [4.231, 7.569, 20.842], [9.812, 9.315, 22.655], [5.009, 7.835, 18.727], [1.036, 7.364, 14.47], [0.429, 2.109, 16.605], [9.27, 5.636, 15.197], [2.198, 10.334, 13.014], [9.551, 7.396, 13.557], [9.108, 3.079, 13.509], [7.895, 4.104, 14.936], [6.238, 0.696, 13.135], [3.903, 7.42, 17.151], [8.059, 4.917, 17.895], [10.501, 1.398, 12.318], [3.487, 9.519, 14.579], [8.154, 0.585, 13.808], [6.063, 6.08, 18.444]]}, "notes_on_the_results": {"known_limit": "Where our DFT code holds a lanthanide's 4f shell in the core, it uses pslibrary's PAW files with an added f projector. That projector was set by agreement with VASP, so a repeat in VASP isn't wholly independent. "}, "run_times": ["melt and quench of 2 cells with the learned potential PET-MAD, 64 runs (155 atoms): 2,363 to 4,359 s each on 4 vCPUs (AMD EPYC, Intel Xeon).", "r²SCAN relaxation in our DFT code, 127 runs (155 atoms): 109 to 729 s each on 16 vCPUs (AMD EPYC, Intel Xeon).", "HSE06 single point in our DFT code, 4 runs (155 atoms): 402 to 594 s each on 16 vCPUs (AMD EPYC)."]}